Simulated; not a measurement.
{"formula": "K2Ni2HfSe4", "space_group": "P-1", "property": "magnetic ground state among collinear orders", "method": {"name": "r²SCAN", "program": "dft", "known_error": "On insulators without a U in our tests, it told rightly whether a magnet has a net moment or is an antiferromagnet in 124 of 135, missed measured ordered moments by 0.4 μB on average, and gave an order to 9 of 22 that really have none. Its competing phases and elements may have used any of our builds. Put on one zero, their energies agreed within 0.13 meV per atom in nine of ten, but about one magnetic run in fifty ended in another state."}, "notes": ["The moments are spins alone, and a site's is that within a sphere whose radius is about 0.4 of its atom's shortest bond.", "The values with spin–orbit coupling rest on a further run, with no atom moved and the spins started along c. All the others leave it out.", "r²SCAN's large moments can open a gap in a chalcogenide or pnictide of Fe, Co or Ni that is really a metal, as FeSe is, though a real gap may also be over twice as wide."], "caution": "Some of these results are doubtful; see the notes after them.", "values": {"magnetic_order": "antiferromagnetic", "kind_of_order_is_decided_in_this_method": true, "net_moment_μB_per_formula_unit": 0.0, "site_moments_μB": {"Ni": [0.85, -0.85]}, "with_spin_orbit": {"sizes_of_spin_moments_μB": {"Ni": 0.85}}, "without_it_on_the_same_k_points": {"sizes_of_spin_moments_μB": {"Ni": 0.85}}, "list_of_orders_from_another_structure_or_filling": [{"order": "parallel spins", "energy_meV_per_magnetic_atom": 0}, {"order": "spins opposed in none of the Ni–Ni pairs at 2.59 Å, none at 5.44 Å and all at 7.79 Å", "energy_meV_per_magnetic_atom": 0.4}, {"order": "the ground state's order (spins opposed in half of the Ni–Ni pairs at 2.59 Å, none at 5.44 Å and half at 7.79 Å)", "energy_meV_per_magnetic_atom": 8.6}, {"order": "spins opposed in half of the Ni–Ni pairs at 2.59 Å, all at 5.44 Å and half at 7.79 Å", "energy_meV_per_magnetic_atom": 13.8}, {"order": "spins opposed in all of the Ni–Ni pairs at 2.59 Å, none at 5.44 Å and all at 7.79 Å (0.6 μB on Ni)", "energy_meV_per_magnetic_atom": 92}]}, "structure": {"cell": {"a": 3.864, "b": 7.459, "c": 7.798, "alpha": 108.54, "beta": 90.53, "gamma": 104.99}, "sites": [["K", "2i", 0.1388, 0.2674, 0.5612], ["Ni", "2i", 0.3456, 0.6196, 0.0063], ["Hf", "1a", 0, 0, 0], ["Se", "2i", 0.1758, 0.3903, 0.1822], ["Se", "2i", 0.4779, 0.957, 0.2249]], "relaxed_in": "r²SCAN", "starting_structure": "a calculated one from the Alexandria database"}, "ground_state": {"method": "r²SCAN", "program": "dft", "energy_above_hull_meV_per_atom": 43}, "notes_on_the_results": {"notes": ["By their coarse meshes of k-points, the list's energies can be several meV off.", "The runs in the list of orders had another structure, spin state or filling of the orbitals than the ground state, so their energies don't measure the coupling of its spins.", "The crystal's relaxation began in space group C2/m with 9 atoms in the primitive cell, and didn't keep that symmetry.", "Spins are parallel out to 2.37 Å, and opposed in all of the Ni–Ni pairs at 2.78 Å and in all at 3.86 Å. The spins form (100) layers 1.1 to 2.6 Å apart, two up and two down.", "This is the lowest state found from 12 collinear starts. The list's distances and energies, per Ni, are from rougher runs with fewer k-points, on the structure to which parallel spins first relaxed. With the two compared states relaxed and with the full k-points, this state lies 17.2 meV per Ni below parallel spins. The list leaves out further states, from +18.9 up.", "This order ends lower than in the list, after a relaxation that shifts atoms by up to 0.14 Å.", "Parallel spins gain 26 meV per Ni by a distortion that changes the crystal's symmetry, to which an opposed order led, and the comparison allows for that.", "The ground state's band edges weren't searched for again with spin–orbit coupling, so its gap with that may be too wide."]}}